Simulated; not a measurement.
{"formula": "MgNiGa4", "space_group": "Cmcm", "property": "relaxed structure and formation energy", "method": {"name": "r²SCAN", "program": "dft", "known_error": "On alloys and other crystals with few anions or none in our tests, it missed measured formation enthalpies by 0.05 eV per atom and volumes by 1.5% on average. Its competing phases and elements may have used any of our builds. Put on one zero, their energies agreed within 0.13 meV per atom in nine of ten, but about one magnetic run in fifty ended in another state."}, "notes": ["A learned potential took the relaxation's first steps, and DFT finished it. No distortion of lower symmetry was looked for, except any that an order of spins or orbitals brings, so the crystal may be unstable against one.", "The hull is built from a list of measured and predicted phases of these elements, in the same method. Most of those were relaxed by a learned potential and then loosely by DFT, which in a few left the potential's cell as it was.", "In our tests the cohesive energies of 22 transition metals missed by 0.4 eV per atom on average, and a compound carries its elements' errors in proportion.", "The states at the Fermi level are averaged over about 0.1 eV.", "A label such as Ga1 counts that element's sites, in the structure's order.", "The formation energy is relative to hcp Mg, ferromagnetic fcc Ni and α-Ga.", "Our list of phases has no other structure of this formula, so none was compared."], "structure": {"cell": {"a": 3.861, "b": 14.187, "c": 7.03}, "sites": [["Mg", "4c", 0, 0.3698, 0.25], ["Ni", "4c", 0, 0.7332, 0.25], ["Ga", "4a", 0, 0, 0], ["Ga", "4c", 0, 0.5655, 0.25], ["Ga", "8f", 0, 0.1844, 0.053]], "relaxed_in": "r²SCAN", "before_relaxation": {"source": "a calculated one from the Alexandria database", "space_group": "Cmcm", "cell": {"a": 3.886, "b": 14.366, "c": 7.197}, "sites": [["Mg", "4c", 0, 0.3709, 0.25], ["Ni", "4c", 0, 0.7348, 0.25], ["Ga", "4a", 0, 0, 0], ["Ga", "4c", 0, 0.5659, 0.25], ["Ga", "8f", 0, 0.1848, 0.0528]]}}, "values": {"formation_energy_eV_per_atom": -0.217, "energy_above_hull_meV_per_atom": 41, "cohesive_energy_eV_per_atom": 3.17, "band_gap_eV": 0.0, "states_at_fermi_level_per_eV_per_atom": 0.3, "unenhanced_sommerfeld_coefficient_mJ_per_K2_per_mol_of_atoms": 0.71, "density_g_per_cm3": 6.24, "volume_Å3_per_atom": 16.04, "magnetic_order": "none", "dimensions_of_bonding": 3, "is_polar": false, "nearest_neighbours_Å": {"Ni–Ga": 2.38, "Ga–Ga": 2.64, "Mg–Ni": 2.74}, "neighbours": {"Mg": "2 Ni at 2.74 Å and 11 Ga at 2.78 to 3.20 Å", "Ni": "7 Ga (1 at 2.38, 2 at 2.43 and 4 at 2.47 Å) and 2 Mg at 2.74 Å", "Ga1": "6 Ga (2 at 2.64 and 4 at 2.77 Å) and 4 Mg at 3.20 Å", "Ga2": "1 Ni at 2.38 Å, 8 Ga (4 at 2.77 and 4 at 2.91 Å) and 1 Mg at 2.78 Å", "Ga3": "3 Ni (1 at 2.43 and 2 at 2.47 Å), 6 Ga at 2.64 to 2.91 Å and 3 Mg (1 at 2.97 and 2 at 2.98 Å)"}, "shortest_distances_of_other_pairs_Å": {"Mg–Mg": 3.86, "Ni–Ni": 3.86}, "lowest_mixture_of_other_formulas": [{"formula": "MgGa2", "space_group": "P6_3/mmc", "share_of_atoms": 0.5, "formation_energy_eV_per_atom": -0.149, "structure_is_from": "the Materials Project"}, {"formula": "Ni3Ga7", "space_group": "R-3m", "share_of_atoms": 0.333, "formation_energy_eV_per_atom": -0.337, "structure_is_from": "our own calculations"}, {"formula": "Ni2Ga3", "space_group": "P-3m1", "share_of_atoms": 0.167, "formation_energy_eV_per_atom": -0.426, "structure_is_from": "the Materials Project"}], "energy_above_that_mixture_meV_per_atom": 41}, "notes_on_the_results": {"notes": ["The relaxed crystal is itself among the listed phases, one from Alexandria.", "No lower state came from starting with parallel or opposed spins."]}, "run_times": {"relaxation_and_ground_state": ["The learned potential PET-OMat, first guess at the structure, which DFT may not use (12 atoms): 11 s on 4 vCPUs (Intel Xeon).", "r²SCAN single point, 12 runs: from 7 s (12 atoms, 160 k-points, light settings) to 2.2 min (24 atoms, 96 k-points, spin-polarised, light settings) on 4 vCPUs, summing to 7.5 min.", "r²SCAN relaxation, 2 runs (12 atoms): 46 s (480 k-points, 5 steps) and 50 s (192 k-points, 6 steps) on 4 vCPUs (Intel Xeon).", "r²SCAN single point with band energies (12 atoms, 240 k-points, bands at 217 k-points): 36 s on 4 vCPUs (AMD EPYC 9R45).", "Together these used 40 vCPU-minutes."]}}